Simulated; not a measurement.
{"formula": "C16H4N4Cl4", "space_group": "P-1", "property": "relaxed structure and formation energy", "method": {"name": "r²SCAN+rVV10", "program": "dft", "known_error": "On molecular and organic crystals with hydrogen in our tests, none with a Hubbard U, it put 14 formation energies 0.1 eV per atom below their measured enthalpies, and made volumes 5% too small, on average. Its competing phases and elements may have used any of our builds. Put on one zero, their energies agreed within 0.13 meV per atom in nine of ten, but about one magnetic run in fifty ended in another state."}, "notes": ["The hull is built from a list of measured and predicted phases of these elements, in the same method. Most of those were relaxed by a learned potential and then loosely by DFT, which in a few left the potential's cell as it was.", "The cohesive energy is relative to free atoms, and not to free molecules.", "An organic compound can lie far above the hull and still keep, since its bonds change only over high barriers.", "A label such as C1 counts that element's sites, in the structure's order.", "The formation energy is relative to graphite, H₂ molecules, N₂ molecules and Cl₂ molecules.", "Our list of phases has no other structure of this formula, so none was compared."], "caution": "Some of these results are doubtful; see the notes after them.", "values": {"formation_energy_eV_per_atom": 0.117, "energy_above_hull_meV_per_atom": 316, "cohesive_energy_eV_per_atom": 5.49, "band_gap_eV": 1.69, "gap_is_direct": false, "least_direct_gap_eV": 1.72, "density_g_per_cm3": 1.9, "volume_Å3_per_atom": 12.27, "magnetic_order": "none", "dimensions_of_bonding": 0, "is_polar": false, "nearest_neighbours_Å": {"C–H": 1.08, "C–N": 1.29, "C–C": 1.38, "C–Cl": 1.72}, "neighbours": {"C1 and C6": "2 C at 1.38 to 1.41 Å (120° apart) and 1 Cl at 1.72 Å", "C2, C3, C4 and C5": "1 N at 1.29 to 1.38 Å and 2 C at 1.40 to 1.49 Å", "C7 and C8": "1 H at 1.08 Å and 2 C at 1.38 to 1.40 Å (C–C–C 121°)", "H1 and H2": "1 C at 1.08 Å", "N1 and N2": "2 C at 1.29 to 1.38 Å (111° apart)", "Cl1 and Cl2": "1 C at 1.72 Å"}, "lowest_mixture_of_other_formulas": [{"formula": "C", "share_of_atoms": 0.536}, {"formula": "NH4Cl", "space_group": "P-43m", "share_of_atoms": 0.214, "formation_energy_eV_per_atom": -0.706, "structure_is_from": "the Materials Project"}, {"formula": "C2Cl6", "space_group": "Pnma", "share_of_atoms": 0.143, "formation_energy_eV_per_atom": -0.301, "structure_is_from": "the Materials Project"}, {"formula": "N2", "space_group": "P4_2/mnm", "share_of_atoms": 0.107, "formation_energy_eV_per_atom": -0.047, "structure_is_from": "the Materials Project"}], "energy_above_that_mixture_meV_per_atom": 316}, "measured": ["Measured at an unlisted temperature: a = 5.838 Å, b = 6.099 Å, c = 10.583 Å, α = 82.64°, β = 76.08° and γ = 82.50° (Chem.Commun., 2015; COD 7116636). The relaxed volume is 4.7% smaller. In the measured cell, the relaxed fractional coordinates put every atom but H within 0.05 Å of its measured place, and every H within 0.20 Å. A measured place of H is often rough, above all where it was found with X-rays, which hardly see H and put it too near the atom that it is bonded to.", "Measured: volume 12.89 Å³/atom (296 K, diffraction)."], "structure": {"cell": {"a": 5.737, "b": 6.115, "c": 10.249, "alpha": 81.53, "beta": 76.63, "gamma": 81.67}, "sites": [["C", "2i", 0.093, 0.3786, 0.1596], ["C", "2i", 0.1049, 0.6693, 0.2933], ["C", "2i", 0.1153, 0.9313, 0.4184], ["C", "2i", 0.1225, 0.1071, 0.5033], ["C", "2i", 0.132, 0.369, 0.6288], ["C", "2i", 0.1399, 0.6571, 0.7644], ["C", "2i", 0.2117, 0.5403, 0.1882], ["C", "2i", 0.2497, 0.5324, 0.6608], ["H", "2i", 0.3892, 0.5709, 0.1297], ["H", "2i", 0.4274, 0.5641, 0.6026], ["N", "2i", 0.2346, 0.8265, 0.3182], ["N", "2i", 0.2504, 0.2527, 0.522], ["Cl", "2i", 0.2271, 0.2207, 0.031], ["Cl", "2i", 0.2931, 0.8556, 0.7992]], "relaxed_in": "r²SCAN+rVV10", "before_relaxation": {"source": "a measured one from the Crystallography Open Database", "space_group": "P-1", "cell": {"a": 5.838, "b": 6.099, "c": 10.583, "alpha": 82.64, "beta": 76.08, "gamma": 82.5}, "sites": [["C", "2i", 0.0916, 0.3815, 0.1623], ["C", "2i", 0.1029, 0.6688, 0.2956], ["C", "2i", 0.1137, 0.9313, 0.4196], ["C", "2i", 0.12, 0.1087, 0.5043], ["C", "2i", 0.1288, 0.371, 0.6288], ["C", "2i", 0.1369, 0.657, 0.7643], ["C", "2i", 0.2074, 0.5427, 0.1918], ["C", "2i", 0.2442, 0.535, 0.6616], ["H", "2i", 0.3578, 0.5683, 0.1419], ["H", "2i", 0.3952, 0.5618, 0.6133], ["N", "2i", 0.2326, 0.8281, 0.3212], ["N", "2i", 0.248, 0.2549, 0.5227], ["Cl", "2i", 0.2251, 0.2261, 0.0334], ["Cl", "2i", 0.2873, 0.8582, 0.8]]}}, "notes_on_the_results": {"notes": ["DFT reaches this structure both by itself and after a learned potential has taken the relaxation's first steps. No distortion of lower symmetry was looked for, except any that an order of spins or orbitals brings, so the crystal may be unstable against one.", "The strongest bonds, judged by their lengths, form separate C₁₆H₄N₄Cl₄ groups, and the shortest contact between those is H–H at 2.28 Å. Between atoms other than H it is C–C at 3.29 Å.", "No moments survive from a start with parallel spins.", "The band gap is indirect, from the zone-boundary point k = (0.5, 0, 0) to the zone-boundary point k = (0.5, 0, 0.5). The least direct gap lies at the zone-boundary point k = (0.5, 0, 0). Here k is in the reciprocal axes of the conventional cell.", "In our tests on crystals of molecules, so narrow a gap in r²SCAN+rVV10 was typically 25 to 40% narrower than HSE06's, which may itself be too narrow."]}, "run_times": {"relaxation_and_ground_state": ["The learned potential PET-MAD, first guess at the structure, which DFT may not use (28 atoms): 38 s on 4 vCPUs (AMD EPYC).", "r²SCAN+rVV10 single point, 2 runs (28 atoms, spin-polarised): 9 s (24 k-points) and 10 s (32 k-points) on 16 vCPUs (AMD EPYC).", "r²SCAN+rVV10 relaxation, 5 runs (28 atoms): from 9 s (32 k-points, 2 steps) to 19 s (24 k-points, 11 steps) on 16 vCPUs (AMD EPYC), summing to 63 s.", "r²SCAN+rVV10 single point with band energies, 2 runs (28 atoms, 32 k-points): 9 s (bands at 36 k-points) and 14 s (bands at 107 k-points) on 16 vCPUs (AMD EPYC).", "Together these used 31 vCPU-minutes."]}}